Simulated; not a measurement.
{"formula": "K2LaP2S7", "space_group": "P2_1/c", "property": "refractive index and optical absorption", "method": {"name": "r²SCAN+rVV10 by independent particles, moved to HSE06's gap, without excitons, local fields, phonons or spin–orbit coupling", "program": "dft", "known_error": "In our tests on 54 crystals with direct gaps over 1.2 eV, it missed the refractive index measured below the gap by 3% on average, while Abbe numbers were about a quarter too high, and absorption near the edge was often only half the measured."}, "notes": ["Local fields, which are strong in a molecule or a molecular ion, would lower the index most along its bonds, and can halve the birefringence. r²SCAN+rVV10 misplaces the f levels of La, so the transitions from or to them are unreliable.", "The onsets share the error of HSE06's gap. In our tests on 150 semiconductors to which it gave 1 to 4 eV, HSE06 missed the measured gap by 0.3 eV on average, and was up to about 1 eV too narrow in ionic ones.", "Coordinates of k are in the reciprocal axes of the conventional cell.", "The remaining notes are on the crystal's structure and ground state.", "The gap in r²SCAN+rVV10 is typically 20 to 30% too narrow, by our tests."], "caution": "The crystal's structure or ground state is in some doubt; see the notes after the results.", "values": {"refractive_index_at_long_wavelengths": 2.15, "electronic_permittivity": 4.64, "refractive_index_at_589_nm": 2.24, "refractive_index_at_589_nm_by_polarisation": {"at 35° from c": 2.18, "along b": 2.24, "at 52° from a": 2.3}, "birefringence_at_long_wavelengths": 0.102, "birefringence_at_589_nm": 0.12, "abbe_number": 18, "onset_of_direct_absorption_at_1_per_μm_eV": 3.72, "onset_above_band_gap_eV": 0.34, "onset_of_direct_absorption_at_10_per_μm_eV": 4.25, "direct_absorption_at_589_nm_per_μm": 0, "efficiency_of_an_ideal_solar_cell_0.5_μm_thick_by_direct_absorption_percent": 0.9}, "structure": {"cell": {"a": 8.993, "b": 6.819, "c": 20.875, "beta": 107.3}, "sites": [["K", "4e", 0.1576, 0.0326, 0.3093], ["K", "4e", 0.252, 0.5098, 0.4918], ["La", "4e", 0.3385, 0.0235, 0.6507], ["P", "4e", 0.0429, 0.0103, 0.4557], ["P", "4e", 0.4253, 0.5176, 0.3324], ["S", "4e", 0.0359, 0.2352, 0.5992], ["S", "4e", 0.0634, 0.749, 0.0963], ["S", "4e", 0.2103, 0.0066, 0.7634], ["S", "4e", 0.2745, 0.0319, 0.4945], ["S", "4e", 0.4118, 0.0667, 0.2177], ["S", "4e", 0.4295, 0.75, 0.3935], ["S", "4e", 0.472, 0.2233, 0.8922]], "relaxed_in": "r²SCAN+rVV10", "starting_structure": "a measured one from the Crystallography Open Database"}, "ground_state": {"method": "r²SCAN+rVV10", "program": "dft", "energy_above_hull_meV_per_atom": 0, "magnetic_order": "none"}, "notes_on_the_results": {"notes": ["Every transition is moved up by 0.74 eV, which makes the least direct gap 3.38 eV, as in HSE06. That is also its band gap.", "The transition across r²SCAN+rVV10's least direct gap, at a point near k = (0.47, 0, −0.23), is weak: its Kane energy 2|p|²/m is 0.02 eV, as a mean over polarisations. Several states lie at each end, and the Kane energy is summed over those at one end. The first transition at that point whose mean Kane energy is 1 eV or more lies 1.42 eV higher.", "Direct absorption that is under 1 per μm, but can still matter in a thick piece, begins at the least direct gap of 3.38 eV.", "Some polarisation reaches 1 per μm at 3.66 eV, and at 3.78 eV all of them do, a spread of 0.12 eV. The first polarisation lies along b and the last at 32° from a, 90° apart.", "Up to 10 eV, the mean ε₂, smoothed by 0.1 eV, has peaks of 5.7 at 5.8 eV and 6.2 at 8.4 eV.", "The remaining notes are on the crystal's structure and ground state.", "Learned potentials relaxed some other structures of this formula and put them higher, and DFT didn't calculate them, so one may still be lower."]}, "run_times": {"this_property": ["HSE06 single point with band energies (48 atoms, 4 k-points, bands at 9 k-points): 47 s on 32 vCPUs (AMD EPYC).", "r²SCAN+rVV10 single point with independent-particle optics (48 atoms, 18 k-points, 430 bands, k·p interpolation between the k-points): 87 s on 16 vCPUs (AMD EPYC).", "r²SCAN+rVV10 single point with independent-particle optics (48 atoms, 18 k-points, 1 k-point for the optics, 144 empty bands): 62 s on 16 vCPUs (AMD EPYC).", "Together these used 65 vCPU-minutes."]}}